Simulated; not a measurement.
{"formula": "Na2Sc2RhO6", "space_group": "C2/m", "property": "band gap", "method": {"name": "HSE06, without phonons or spin–orbit coupling", "program": "dft", "known_error": "In our one test on a magnet of a 4d or 5d metal HSE06's gap was about 2 eV wider than the measured one, and in 44 magnetic insulators of 3d metals it missed by 0.7 eV on average."}, "notes": ["Whether the gap is direct is judged in the zone of the magnetic cell, which is twice as large as the crystal's primitive cell and folds its bands.", "An atomic sphere holds only a third to three quarters of a 4d or 5d ion's spin.", "The remaining notes are on the crystal's structure and ground state.", "r²SCAN can choose the wrong magnetic order, or give one to a crystal that really has none."], "caution": "Some of these results are doubtful; see the notes after them.", "structure": {"cell": {"a": 5.388, "b": 9.205, "c": 5.753, "beta": 107.53}, "sites": [["Na", "4g", 0, 0.1612, 0], ["Sc", "4h", 0, 0.3372, 0.5], ["Rh", "2c", 0, 0, 0.5], ["O", "4i", 0.2592, 0, 0.2994], ["O", "8j", 0.2183, 0.1626, 0.6944]], "relaxed_in": "r²SCAN", "starting_structure": "a calculated one from the Alexandria database"}, "values": {"band_gap_eV": 1.8, "gap_type": "indirect", "least_direct_gap_eV": 1.96, "sizes_of_the_largest_moments_within_atomic_spheres_μB": {"Rh": 0.61}}, "ground_state": {"method": "r²SCAN", "program": "dft", "energy_above_hull_meV_per_atom": 60, "band_gap_eV": 0.32, "magnetic_order": "antiferromagnetic", "kind_of_order_is_decided_in_this_method": false}, "notes_on_the_results": {"notes": ["HSE06 can hold up moments and open a false gap in a compound of a 4d or 5d metal that is really a metal, as many ruthenates and molybdates are.", "The remaining notes are on the crystal's structure and ground state.", "The magnetic order is undecided, since the lowest states are too close to rank with confidence.", "The gap depends on the order: in r²SCAN and on the same k-points, another state, with a net moment of 1.0 μB per formula unit, has a gap that is 0.09 eV narrower.", "The ground state leaves out spin–orbit coupling, which is strong on Rh, and can change or remove the moments, and with them the order and any gap."]}, "run_times": {"this_property": ["HSE06 single point with band energies (22 atoms, 30 k-points, bands at 6 k-points, spin-polarised): 61 s on 16 vCPUs (Intel Xeon)."]}}